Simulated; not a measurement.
{"formula": "ZnWO4", "space_group": "P2/c", "property": "the elastic constants, and the bulk, shear and Young's moduli, in a hybrid", "method": {"name": "small strains in a hybrid, starting from the crystal as relaxed in HSEsol", "program": "dft", "run_in": "HSEsol", "as_run": ["The DFT code strained the relaxed crystal in HSEsol. Its stresses are corrected for a coarse k-mesh by runs of r²SCAN."], "in_general": "The crystal is strained slightly along each independent direction, in the hybrid that relaxed it and its own magnetic order. Each cell's atoms are relaxed on a coarse k-mesh, and r²SCAN's change of stress on a fine one corrects for that, except in a magnetic or correlated insulator, or where a strain nearly closes r²SCAN's gap. The moduli are Hill's means at 0 K. The DFT code relaxes the crystal and each strained cell's atoms, and gives the stresses. Our own scripts combine them and fit the constants."}, "notes": ["The DFT code strained the relaxed crystal in HSEsol. Its stresses are corrected for a coarse k-mesh by runs of r²SCAN."], "structure": {"cell": {"a": 4.649, "b": 5.678, "c": 4.875, "beta": 90.61}, "sites": [["Zn", "2e", 0, 0.1802, 0.25], ["W", "2f", 0.5, 0.6825, 0.25], ["O", "4g", 0.244, 0.1245, 0.5979], ["O", "4g", 0.2844, 0.3947, 0.0639]], "relaxed_in": "HSEsol", "starting_structure": "a measured one from the Crystallography Open Database"}, "values": {"bulk_modulus_in_GPa": 168, "shear_modulus_in_GPa": 59, "Young's_modulus_in_GPa": 159}, "notes_on_the_results": {"notes": ["Elastic constants in GPa (atoms relaxed under strains of about 1%, x along a and y in the plane of a and b): C₁₁ = 253, C₁₂ = 118, C₁₃ = 132, C₂₂ = 225, C₂₃ = 125, C₃₃ = 314, C₄₄ = 72.6, C₅₅ = 77.7, C₆₆ = 28.9, C₁₅ = 14.1, C₂₅ = 12.8, C₃₅ = 10.9, C₄₆ = −3.0.", "A polycrystal, by Hill's mean: bulk modulus 168 GPa, shear modulus 59.2 GPa, Young's modulus 159 GPa, Poisson's ratio 0.34.", "Held at the hybrid's lattice and not its own, and with its atoms relaxed, r²SCAN gives a bulk modulus of 180 GPa and a shear modulus of 62.7 GPa."]}, "run_times": {"this_calculation": ["r²SCAN relaxation in a fixed cell for the elastic constants, 9 runs (12 atoms, 144 k-points): from 14 s (6 steps) to 46 s (7 steps) on 16 vCPUs, summing to 3.7 min.", "HSEsol relaxation in a fixed cell for the elastic constants, 8 runs (12 atoms, 36 k-points): from 45 s (4 steps) to 4.4 min (6 steps) on 16 vCPUs, summing to 16 min.", "r²SCAN single point for the elastic constants, 16 runs (12 atoms): from 3 s (36 k-points) to 18 s (144 k-points) on 4 vCPUs, summing to 2.5 min.", "Together these used 5.4 vCPU-hours."]}}